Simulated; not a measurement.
{"formula": "Hf3Ti2Ga3", "space_group": "P6_3/mcm", "property": "orbital make-up of the electronic states", "method": {"name": "r²SCAN, with Löwdin's projections of the states", "program": "our DFT code", "known_error": "In our tests on 61 crystals, our DFT code and VASP agreed within 0.05 eV on a centre and 1 point on a share nine times in ten, but another choice of orbitals often changes a share by 10 to 60% of itself, and typically moves a centre by 0.1 eV, or by 0.3 for an early metal's d and 0.7 for a metal's p."}, "notes": ["Our DFT code projects the states on free atoms' orbitals, made orthogonal by Löwdin's method, and our own script averages over energy, so counts and shares are approximate.", "A shell's centre is the mean energy of the middle 80% of its filled states, over all its element's atoms, and its marks are the means around their 10% and 90% points. Its count includes its share of the bonds, so a formally empty shell has one too.", "Energies are from the Fermi level, and states are counted down to −17 eV. A shell may have gaps between its marks, so its centre is a mean and needn't be a level. Weight in a distant band can pull a mark far out, and the centre too.", "Densities of states are of both spins, and are converged to about 5%, except beside narrow peaks and in dips. Those at the Fermi level are averaged over about 0.1 eV, so beside a steep edge they take in its tail.", "The rest of the states lies in shells that aren't named, such as most elements' outer s, or in no orbital, as between the atoms. Most metals' empty p shells aren't projected on, so their neighbours' counts and shares take in part of that weight.", "These states are calculated without spin–orbit coupling, which would split Hf 5d.", "The remaining notes are on the crystal's structure and ground state.", "r²SCAN can give a metal moments that are too large, or that the real one lacks, and can choose the wrong order."], "caution": "The crystal's structure or ground state is in some doubt; see the notes after the results.", "structure": {"cell": {"a": 7.838, "c": 5.448}, "sites": [["Hf", "6g", 0.2425, 0, 0.25], ["Ti", "4d", "1/3", "2/3", 0], ["Ga", "6g", 0.6005, 0, 0.25]], "relaxed_in": "r²SCAN", "starting_structure": "a calculated one from the Materials Project"}, "values": {"filled_shells": {"Hf 5d": {"electrons_per_atom": 3.0, "centre_eV": -1.57, "lower_mark_eV": -5.0, "upper_mark_eV": -0.3}, "Ti 3d": {"electrons_per_atom": 2.8, "centre_eV": -1.22, "lower_mark_eV": -4.0, "upper_mark_eV": -0.2}, "Ga 4s": {"electrons_per_atom": 1.1, "centre_eV": -6.49, "lower_mark_eV": -8.2, "upper_mark_eV": -3.2}, "Ga 4p": {"electrons_per_atom": 2.6, "centre_eV": -2.1, "lower_mark_eV": -5.3, "upper_mark_eV": -0.6}}, "states_at_the_fermi_level_per_eV_per_atom": 0.55, "mean_states_per_eV_per_atom_in_ranges_from_the_fermi_level": {"−1.5 to 0 eV": 1.1, "−0.3 to 0 eV": 0.84, "0 to 0.3 eV": 0.49, "0 to 1.5 eV": 0.66}, "shares_at_the_fermi_level_percent": {"Hf 5d": 48, "Ti 3d": 39, "Ga 4p": 8, "the rest": 4}, "states_at_the_fermi_level_per_eV_per_atom_of_its_element": {"Hf 5d": 0.7, "Ti 3d": 0.87, "Ga 4s": 0.004, "Ga 4p": 0.12}}, "ground_state": {"method": "r²SCAN", "program": "our DFT code", "energy_above_hull_meV_per_atom": 0, "magnetic_order": "ferromagnetic", "kind_of_order_is_decided_in_this_method": false}, "notes_on_the_results": {"notes": ["Within 1.5 eV of the Fermi level the density of states, per eV and atom and averaged over about 0.1 eV, is highest (1.48) at −1.15 eV. It stays above half of that from −1.53 to −0.12 eV, which reaches beyond those 1.5 eV. Within 1.5 eV of the Fermi level it is lowest (0.38) at +0.45 eV.", "The remaining notes are on the crystal's structure and ground state.", "The magnetic order is undecided, since the lowest states are too close to rank with confidence."]}, "run_times": {"this_property": ["Our DFT code, r²SCAN single point with density of states (16 atoms, 252 k-points, 1,200-point k-mesh for the density of states, spin-polarised): 2.0 min on 16 vCPUs (Intel Xeon)."]}}